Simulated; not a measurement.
{"formula": "RbScPb", "space_group": "P4/nmm", "property": "spin–orbit splittings at the band edges", "method": {"name": "r²SCAN with spin–orbit coupling", "program": "dft", "known_error": "In our tests on 11 semiconductors with no atom heavier than tellurium, r²SCAN's split-off energies were typically 5% under the measured ones (in Carrier and Wei, arXiv:cond-mat/0403409), while its gaps are usually too narrow, and its spin splittings have had only one test against measurement (Sakano et al., arXiv:1205.3005)."}, "notes": ["The bands, and so the gap, were made self-consistent with spin–orbit coupling, with no atom moved.", "The crystal has an inversion, which with time reversal keeps every level twofold, so no band's spins are split.", "Coordinates of k are in the reciprocal axes of the conventional cell.", "The remaining notes are on the crystal's structure and ground state.", "Without spin–orbit coupling, the gap in r²SCAN of a compound of Pb, Bi or Po can be far wider than the real one, as it is in PbTe and Bi₂Te₃.", "With spin–orbit coupling a gap in r²SCAN is usually too narrow, so it needn't be nearer the real one than the gap without."], "caution": "Some of these results are doubtful; see the notes after them.", "values": {"r²SCAN_gap_without_the_coupling_eV": 0.78, "r²SCAN_gap_with_the_coupling_eV": 0.6, "valence_top_at": "near k = (0.42, 0.42, 0)", "conduction_bottom_at": "Γ", "valence_spin_splitting_meV": 0, "valence_spin_splitting_coefficient_α_eV_Å": 0, "conduction_spin_splitting_meV": 0, "conduction_spin_splitting_coefficient_α_eV_Å": 0}, "structure": {"origin_choice": 2, "cell": {"a": 5.213, "c": 8.353}, "sites": [["Rb", "2c", 0.25, 0.25, 0.3645], ["Sc", "2a", 0.75, 0.25, 0], ["Pb", "2c", 0.25, 0.25, 0.8308]], "relaxed_in": "r²SCAN", "starting_structure": "a calculated one from the Alexandria database"}, "ground_state": {"method": "r²SCAN", "program": "dft", "energy_above_hull_meV_per_atom": 15, "magnetic_order": "none"}, "notes_on_the_results": {"notes": ["In so narrow a gap the coupling may have inverted the bands, which this calculation doesn't check.", "Without the coupling, neither edge is a threefold level that lies clear of the other bands, so no split-off energy is given."]}, "run_times": {"this_property": ["r²SCAN+SOC single point with band energies (6 atoms, 64 k-points, with a search for the band edges over many further k-points): 14 s on 16 vCPUs (Intel Xeon)."]}}